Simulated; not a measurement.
{"formula": "HgCd3Se4", "space_group": "Pmn2_1", "property": "point defect", "of": {"defect": "Hg vacancy"}, "method": {"name": "r²SCAN+rVV10 supercell at one k-point, searched from several starting structures in PBEsol, corrected for its size, and set against HSE06's band edges", "program": "VASP 6.6.1, with our DFT code for the band edges and the permittivity, and pydefect 0.10.1 for the correction", "known_error": "This sort of defect wasn't checked systematically, but donors' levels deeper than 0.1 eV were 0.4 eV from measured ones on average, and anion vacancies' 0.6 eV, and localised holes were up to 0.8 eV too deep; formation energies were 0.5 eV off for Schottky and Frenkel pairs, nearly all in halides, and a like calculation of neutral oxygen vacancies was 0.8 eV off."}, "notes": ["Charges from +4 to −2 were calculated, in a supercell of 48 atoms whose images lie 10.3 Å apart. There, at one mean-value k-point, away from Γ, VASP relaxed 39 defect structures with PBEsol, and then, with r²SCAN+rVV10, the best at each charge that the defect held. A relaxation stops, often at its first step in the second functional, once it is predicted to gain under 4 meV more in the first or 8 meV in the second, and that gain is counted. One that runs out of steps may have up to 50 meV left. The size correction (after Kumagai and Oba) uses a static permittivity of 11.6 to 12.4 by axis.", "The remaining notes are on the crystal's structure and ground state.", "Without spin–orbit coupling, a narrow gap in r²SCAN+rVV10 of a compound of Sb, Te, Hg or Tl can be too wide as well as too narrow.", "With spin–orbit coupling a gap in r²SCAN+rVV10 is usually too narrow, so it needn't be nearer the real one than the gap without."], "caution": "Some of these results are doubtful; see the notes after them.", "values": {"host_band_gap_eV": 1.14, "stable_charges": [2, -1, -2], "further_charges_may_be_stable": true, "transition_levels": [{"charges": "+2/-1", "above_valence_band_eV": null, "below_conduction_band_eV": null}, {"charges": "-1/-2", "above_valence_band_eV": 0.65, "below_conduction_band_eV": 0.49, "kind": "hole localised at the defect"}], "formation_energy_with_fermi_level_at_valence_band_top_eV": {"+4": 2.41, "+2": 1.57, "0": 2.12, "-1": 2.3, "-2": 2.95}, "formation_energy_with_fermi_level_in_mid_gap_eV": 1.73, "growth_for_these_energies": {"favours_the_defect": "most", "chemical_potentials_from_elements_at_0_K_eV": {"Hg": -0.51}, "in_equilibrium_with": ["the phases into which the crystal would decompose, in its place", "elemental Se", "solid HgSe from the Materials Project"]}, "opposite_growth": {"chemical_potentials_from_elements_at_0_K_eV": {"Hg": 0.0}, "in_equilibrium_with": ["the phases into which the crystal would decompose, in its place", "elemental Hg"], "adds_to_formation_energy_eV": 0.51}, "unpaired_electrons": {"+2": 0, "-1": 1, "-2": 0}, "capture_of_a_carrier": {"charge_before": -1, "captures": "electron", "zero_phonon_line_eV": 0.49, "relaxation_energy_eV": 0.4, "mean_phonon_energy_meV": 12, "huang_rhys_factor": 32.5, "classical_barrier_to_nonradiative_capture_eV": 0.0, "emission_peak_if_radiative_eV": null, "emission_width_at_300_K_eV": null}}, "structure": {"cell": {"a": 8.643, "b": 7.488, "c": 7.061}, "sites": [["Hg", "2a", 0, 0.1661, 0], ["Cd", "2a", 0, 0.8335, 0.5008], ["Cd", "4b", 0.25, 0.6665, 0.0006], ["Se", "2a", 0, 0.1665, 0.6222], ["Se", "2a", 0, 0.8311, 0.1261], ["Se", "4b", 0.2485, 0.6658, 0.626]], "relaxed_in": "r²SCAN+rVV10", "starting_structure": "a calculated one from the Alexandria database"}, "ground_state": {"method": "r²SCAN+rVV10", "program": "our DFT code", "energy_above_hull_meV_per_atom": 11, "magnetic_order": "none"}, "notes_on_the_results": {"notes": ["Aligned by the mean electrostatic potential, HSE06's valence-band top lies 0.26 eV below r²SCAN+rVV10's, and its conduction-band bottom 0.26 eV above r²SCAN+rVV10's, whose gap is 0.62 eV with the supercell's settings. These values leave out spin–orbit coupling, which narrows the ground state's gap by 0.11 eV. Unless it is said below, a deep level stays put while those edges move, so its depth changes by that edge's shift.", "The level (+2/−1) isn't settled, since if the localised hole comes out too deep, it comes out too near the valence band. The crossing (+2/−2) doesn't depend on that, and lies 0.34 eV above the valence-band top. At the level (−1/−2) the hole is localised on a single Se (one with 3 Cd neighbours). Its energy is taken from the orbital that it empties, in the distorted cell with that orbital filled, since r²SCAN would spread it out, and moves with the valence-band top from r²SCAN to HSE06.", "At a charge of −2, its 4 nearest Se (at first 2.66 Å away) move about 0.25 Å inwards. At a charge of +2, one Se atom nearby moves 3.2 Å, into the empty site, and then has 3 Se at 2.55 to 2.60 Å. At a charge of −1 the defect has the localised hole. 59% of its orbital is on one Se, with 7% on another Se nearby. The first Se's 3 bonds to Cd, of 2.60 Å, lengthen by 0.07 Å. The Se moves 0.41 Å relative to those neighbours.", "At a charge of 0 it or the atoms near it can rearrange, but the best such structure that was found misses being stable by 0.06 eV where it comes nearest: one Se atom nearby moves 1.0 Å towards the site, and then has 1 Se at 2.41 Å and 2 Cd at 2.70 Å, while one other Se atom moves 1.0 Å towards the site.", "These energies put the crystal 11 meV per atom above its competing phases of other formulas, which is within the functional's error, so it is taken as level with them, which narrows the chemical potentials' range or fixes them.", "At a charge of −1 the defect can capture an electron from the conduction-band bottom, which frees 0.49 eV. The atoms then move, by 6.5 amu^½ Å in mass-weighted distance, and give 0.40 eV to phonons, so the emission peaks at 0.09 eV. Of that relaxation, 0.10 eV is the correction for the cell's size, mostly for the ions' polarisation beyond it. The motion and its forces are only those within the cell. By the forces that set off that motion, the phonons' mean energy is 12 meV, and so the Huang–Rhys factor is 32. That makes the band 0.17 eV wide at half its height in the cold, and 0.34 eV at 300 K. The two states' parabolas cross 0.00 eV up, which is the classical barrier to capture without light. Any error in HSE06's gap passes into these energies. Stiff modes rule the phonons' mean energy, so the Huang–Rhys factor is a lower bound. By these energies so much of what the capture frees goes to phonons that it would hardly give light, so its peak and width are only for information. In our tests in GaN, this method's emission peaks were 0.15 to 0.9 eV too low.", "At a charge of 0 at least one starting structure didn't settle, or rearranged the whole cell, and is left out. At a charge of 0 or above, the vacancy's holes can bond the anions around it in many ways. So further starting structures brought those anions together, or moved one towards the empty site. The most promising new structures, if any, were also relaxed in r²SCAN+rVV10, and count where it finds them clearly lower. A still lower one isn't ruled out.", "These numbers aren't settled, and are only for information. Counted from the valence-band top, the runs put the level (+2/−1) at 0.24 eV.", "At a charge of +2 it has in effect become Se on Hg's site beside a vacancy of Se. No barrier to that change was calculated, so a plain vacancy may persist, with other levels. Only the nearest neighbours are listed, so longer bonds may be left out.", "Another form of this crystal is 1 meV per atom lower, so this one may be unstable to a distortion that this supercell can't hold.", "The remaining notes are on the crystal's structure and ground state.", "The ground state's band edges weren't searched for again with spin–orbit coupling, so its gap with that may be too wide."]}, "run_times": {"this_property": ["Our DFT code, r²SCAN single point, 2 runs (16 atoms): 14 s (24 k-points) and 29 s (96 k-points) on 4 vCPUs (AMD EPYC).", "Our DFT code, r²SCAN single point with band energies (16 atoms, 54 k-points, bands at 90 k-points): 44 s on 16 vCPUs (AMD EPYC).", "Our DFT code, r²SCAN single point with band energies (16 atoms, 54 k-points, bands at 4 k-points): 20 s on 4 vCPUs (AMD EPYC).", "Our DFT code, HSE06 single point (16 atoms, 36 k-points): 2.6 min on 32 vCPUs (AMD EPYC).", "Our DFT code, r²SCAN single point with band energies (16 atoms, 54 k-points, bands at 4 k-points): 40 s on 4 vCPUs (AMD EPYC).", "Our DFT code, r²SCAN DFPT Γ-point phonons, permittivity and Born charges with their ground state (16 atoms, 96 k-points, further k-points of its own for the field's response): 5.3 min on 16 vCPUs (AMD EPYC).", "pydefect, finite-size charge corrections, 44 runs: 2 to 4 s each on 4 vCPUs (AMD EPYC), summing to 1.8 min.", "Its runs, timed or not, include those on the perfect crystal, and any on an element, but not those behind its hull of competing phases."]}}